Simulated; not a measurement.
{"formula": "Nd3NiGa10", "space_group": "Pmmm", "property": "electric field gradients and quadrupole couplings", "method": {"name": "r²SCAN", "program": "our DFT code", "known_error": "In our tests on 74 crystals, 83 quadrupole couplings of various elements lay typically 10% from the measured ones, and within 25% four times in five, though small ones can be far off."}, "notes": ["The gradients are for atoms at rest. Vzz is the tensor's principal value of largest size. A coupling is the size of eQVzz/h, for the isotope's tabulated quadrupole moment Q (Stone, IAEA, INDC(NDS)-0833, 2021). A site's number counts its element's sites in the structure's order.", "The gradient at Ni is less sure than the known error says. In our repeats of gradients over 0.3 × 10²¹ V/m² that passed our other checks, our DFT code's and VASP's sizes differed by over a quarter at 17 of 48 sites of Ni and 12 of 44 of Ir, against 4% of all others.", "In our tests on five metals of lanthanides with 4f in the core, each relaxed in both codes, our DFT code's and VASP's gradients at atoms other than the lanthanide and Pt differed by up to a quarter, and small ones and their asymmetries by more.", "Any hyperfine field from the 4f moments of Nd is left out.", "The remaining notes are on the crystal's structure and ground state.", "Nd is calculated as trivalent, with its 4f electrons held in the core, so their moment and levels are left out. Its PAW file is pslibrary's, regenerated with an added f projector that was set by agreement with VASP."], "caution": "Some of these results are doubtful; see the notes after them.", "values": {"sites": {"Nd1": {"Vzz_1e21_V_per_m2": null}, "Nd2": {"Vzz_1e21_V_per_m2": null}, "Ni": {"Vzz_1e21_V_per_m2": -1.94, "asymmetry": 0.27, "isotope": "61Ni", "quadrupole_coupling_size_MHz": 7.58, "highest_NQR_line_MHz": 3.84}, "Ga1": {"Vzz_1e21_V_per_m2": 7.88, "asymmetry": 0.07, "Vzz_axis": "along b", "isotope": "69Ga", "quadrupole_coupling_size_MHz": 32.6, "highest_NQR_line_MHz": 16.3}, "Ga2": {"Vzz_1e21_V_per_m2": 1.13, "asymmetry": 0.12, "Vzz_axis": "along b", "isotope": "69Ga", "quadrupole_coupling_size_MHz": 4.66, "highest_NQR_line_MHz": 2.34}, "Ga3": {"Vzz_1e21_V_per_m2": -2.3, "asymmetry": 0.13, "Vzz_axis": "along c (towards a neighbouring Ga)", "isotope": "69Ga", "quadrupole_coupling_size_MHz": 9.52, "highest_NQR_line_MHz": 4.77}, "Ga4": {"Vzz_1e21_V_per_m2": -0.65, "asymmetry": 0.41, "Vzz_axis": "along a", "isotope": "69Ga", "quadrupole_coupling_size_MHz": 2.69, "highest_NQR_line_MHz": 1.38}, "Ga5": {"Vzz_1e21_V_per_m2": 7.28, "asymmetry": 0.06, "Vzz_axis": "along a", "isotope": "69Ga", "quadrupole_coupling_size_MHz": 30.1, "highest_NQR_line_MHz": 15.1}}}, "structure": {"cell": {"a": 4.246, "b": 4.251, "c": 15.168}, "sites": [["Nd", "1a", 0, 0, 0], ["Nd", "2s", 0.5, 0, 0.2513], ["Ni", "1d", 0.5, 0, 0.5], ["Ga", "2q", 0, 0, 0.4158], ["Ga", "2r", 0, 0.5, 0.1578], ["Ga", "2r", 0, 0.5, 0.3168], ["Ga", "2t", 0.5, 0.5, 0.0806], ["Ga", "2t", 0.5, 0.5, 0.4154]], "relaxed_in": "r²SCAN", "starting_structure": "a calculated one from the Materials Project"}, "ground_state": {"method": "r²SCAN", "program": "our DFT code", "energy_above_hull_meV_per_atom": 0, "magnetic_order_without_4f_moments": "none"}, "notes_on_the_results": {"notes": ["In 10²¹ V/m², Vzz comes out as +2.88 (asymmetry 0.85) at Nd1 and −2.48 (asymmetry 0.64) at Nd2. That isn't given as a value, since the 4f electrons are frozen as a round shell, which leaves out their own gradient.", "At Ga2, a coarser mesh of k-points changes the gradient by 12%.", "By Löwdin's projections, Ga1's p orbital along the axis of Vzz holds 0.59 electrons, and the two across it 0.78 each on average; Ga3's p orbital along the axis of Vzz holds 0.78 electrons, and the two across it 0.77 each on average; Ga5's p orbital along the axis of Vzz holds 0.59 electrons, and the two across it 0.78 each on average. These counts move charge from anions to cations, so they compare only between sites with like neighbours, and to about 0.03 electron. In our tests an imbalance of under 0.2 electron followed the gradient poorly.", "At Ni, a coarser mesh of k-points may change the gradient by up to a quarter, or by 0.04 × 10²¹ V/m² where it is small.", "Where the asymmetry is near 1, Vzz's sign and axis say little."]}, "run_times": {"this_property": ["Our DFT code, r²SCAN single point with electric field gradients, 2 runs (14 atoms): 13 s (324 k-points) and 28 s (660 k-points) on 16 vCPUs (AMD EPYC).", "Our DFT code, r²SCAN single point (14 atoms, 324 k-points): 22 s on 16 vCPUs (AMD EPYC).", "Together these used 17 vCPU-minutes."]}}